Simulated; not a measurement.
{"material": "amorphous Ge₃₀Sb₁₈Te₅₂", "nominal_atomic_percent": {"Ge": 30.0, "Sb": 18.0, "Te": 52.0}, "how_its_cells_were_made": "A learned potential (a NEP) cooled 6 melts of about 100 atoms (starting temperature 1200 K) at 0.7 to 2.1 K/ps, under 0.3 GPa, and another, PET-MAD, annealed them. VASP, in r²SCAN+rVV10 without spin, then relaxed each glass's atoms and volume at 0 K. The melts were cooled under a load, which was chosen to bring six trial glasses near their measured densities. So fast a quench leaves more disorder than a real glass has, and the composition may really crystallise or unmix.", "cells": 6, "density": {"method": "The volume that VASP's r²SCAN+rVV10 gave after the learned potential's quench.", "known_error": "It was about 4% under the measured density in 32 chalcogenide glasses and films.", "g_per_cm3": 5.68}, "thermal_conductivity": {"method": "Calculated by the harmonic theory of Allen and Feldman, in r²SCAN+rVV10 without spin, by our plane-wave PAW DFT code. That relaxed each cell's atoms again at its volume, to 0.003 eV/Å, and found its force constants by perturbation theory, at 300 eV and Γ. They were interpolated to 4×4×4 wavevectors, with the long-ranged forces of the Born charges. Those forces are left out in cells 1, 3, 4 and 5, where the filled and empty levels at that k-point, which may be a defect's, lie within 0.5 eV, and the levels there are smeared by 0.05 eV. A mode's diffusivity sums its couplings to the others by the heat flux, and we gave that sum's delta function a Gaussian's standard deviation of 0.29 to 0.3 meV, which is four spacings of the lower half of the modes. The modes have Bose–Einstein statistics, and the structure is frozen at every temperature. Anharmonicity, the long free paths of sound waves, any electrons' heat and a film's interfaces are left out.", "known_error": "It usually reads low, and it failed its check on changes. For about 35 chalcogenide glasses and films at room temperature, it gave a median of about 0.75 of the measured value, and 0.6 to 1.15 for eight in ten. Most bulk selenides read about 0.7, as did Ge₂Sb₂Te₅, the best-measured film, while one laboratory's films and two Te-rich glasses mostly read high. It followed the changes among bulk Ge–Ga–Se glasses, but among like tellurides it did worse than assuming none. Other temperatures are unchecked, and many such glasses soften or crystallise below 600 K.", "numerical_tests": "In tests on about ten chalcogenide cells, another k-point moved the value at 300 K by up to 4%, and the recommended 500 eV by about 1% at most. Leaving out the Born charges' forces lowered it by 2 to 6%. VASP's force constants, with our own sum, gave 7% more in one cell. Twice the atoms moved GeSe₂'s by −1 ± 3%.", "at_300_k_w_per_m_k": 0.165, "its_standard_error_over_the_cells": 0.007, "by_cell_at_300_k_w_per_m_k": {"1": 0.165, "2": 0.164, "3": 0.146, "4": 0.182, "5": 0.186, "6": 0.149}, "thermal_diffusivity_at_300_k_mm2_per_s": 0.132, "by_temperature_w_per_m_k": {"100 K": 0.154, "150 K": 0.161, "200 K": 0.163, "250 K": 0.165, "300 K": 0.165, "400 K": 0.166, "500 K": 0.166, "600 K": 0.167}}, "minimum_thermal_conductivity": {"method": "Cahill and Pohl's formula, for comparison, with the speeds of sound from Voigt's averages of VASP's r²SCAN+rVV10 elastic constants. For those a learned potential proposed how the ions follow a strain.", "known_error": "It reads high. For about 35 chalcogenides, the value at 300 K was a median 1.3 times the measured one, and 1.1 to 2.1 for eight in ten. Such cells' Young's moduli average about 14% under the measured ones, so the speeds are probably a little low.", "longitudinal_and_transverse_speeds_km_per_s": [2.41, 1.32], "at_300_k_w_per_m_k": 0.27, "at_high_temperature_w_per_m_k": 0.28}, "thermodynamics": {"method": "Our harmonic sums over the same r²SCAN+rVV10 modes of our DFT code, at constant volume.", "known_error": "They weren't checked against measurements. They leave out anharmonicity, expansion, the glass transition and the configurational entropy.", "heat_capacity_j_per_g_k": {"100 K": 0.184, "150 K": 0.205, "200 K": 0.214, "250 K": 0.218, "300 K": 0.221, "400 K": 0.223, "500 K": 0.224, "600 K": 0.225}, "vibrational_entropy_at_300_k_j_per_k_and_mole_of_atoms": 47.5, "zero_point_energy_mev_per_atom": 19.3}, "vibrations": {"method": "Our sums over the same harmonic r²SCAN+rVV10 modes and Allen–Feldman diffusivities of our DFT code, with the cells pooled. A participation ratio is 1 where all atoms share a mode's energy equally.", "known_error": "They weren't checked against measurements. In four cells of various glasses, VASP's wavenumbers agreed within about 5 cm⁻¹ (root mean square). So small a cell describes the lowest band poorly, and overstates a localised mode's participation ratio.", "columns": ["per cent of the modes", "their mean diffusivity in mm²/s", "per cent of the conductivity at 300 K", "their mean participation ratio at Γ", "per cent of the infrared intensity at Γ, by the Born charges of cells 2 and 6"], "by_wavenumber_per_cm": {"0 to 20": [2.6, 0.522, 10.6, 0.37, 1.0], "20 to 40": [10.6, 0.296, 24.4, 0.48, 5.1], "40 to 60": [15.5, 0.211, 25.4, 0.49, 8.8], "60 to 80": [15.3, 0.154, 18.2, 0.47, 10.2], "80 to 100": [10.6, 0.096, 7.9, 0.34, 12.0], "100 to 120": [7.1, 0.068, 3.6, 0.23, 17.0], "120 to 140": [7.9, 0.056, 3.4, 0.23, 13.9], "140 to 160": [10.6, 0.049, 3.9, 0.24, 13.4], "160 to 180": [8.1, 0.031, 1.9, 0.17, 7.6], "180 to 200": [4.1, 0.012, 0.3, 0.07, 4.9], "200 to 220": [4.1, 0.008, 0.2, 0.05, 3.6], "220 to 240": [2.3, 0.006, 0.1, 0.04, 2.1], "240 to 260": [0.7, 0.0, 0.0, 0.03, 0.2], "260 to 280": [0.3, 0.0, 0.0, 0.02, 0.1]}}, "notes_on_the_results": {"remarks": ["5 of the 6 melts showed Bragg peaks at first, and ended amorphous only when cooled again, faster."]}, "run_times": ["r²SCAN+rVV10 relaxation, perturbation theory and Allen–Feldman sums in our DFT code, 4 runs (100 atoms): 998 to 2,720 s each on 16 vCPUs (AMD EPYC).", "r²SCAN+rVV10 relaxation, perturbation theory with a field and Allen–Feldman sums in our DFT code, 2 runs (100 atoms): 3,013 to 3,233 s each on 16 vCPUs (AMD EPYC)."]}